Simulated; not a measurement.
{"formula": "SrBi(BF4)F6", "space_group": "P2_1/c", "property": "electric field gradients and quadrupole couplings", "method": {"name": "r²SCAN", "program": "dft", "known_error": "In our tests on 74 crystals, 83 quadrupole couplings of various elements lay typically 10% from the measured ones, and within 25% four times in five, though small ones can be far off."}, "notes": ["The gradients are for atoms at rest. Vzz is the tensor's principal value of largest size. A coupling is the size of eQVzz/h, for the isotope's tabulated quadrupole moment Q (Stone, IAEA, INDC(NDS)-0833, 2021, and for Bi arXiv:2503.19488). A site's number counts its element's sites in the structure's order. The gradients are calculated with harder PAW data than usual, which can change the gradients at elements other than Bi by about a tenth.", "Spin–orbit coupling is left out, which can move the gradients at and beside Bi. In our tests it moved some heavy elements' by next to nothing, and Bi's in Bi₂Se₃ by over half.", "The remaining notes are on the crystal's structure and ground state.", "The gap of a halide in r²SCAN is typically 25 to 35% too narrow, by our tests."], "caution": "Some of these results are doubtful; see the notes after them.", "values": {"sites": {"Sr": {"Vzz_1e21_V_per_m2": -3.65, "asymmetry": 0.18, "isotope": "87Sr", "quadrupole_coupling_size_MHz": 26.9, "highest_NQR_line_MHz": 4.47}, "Bi": {"Vzz_1e21_V_per_m2": -10.7, "asymmetry": 0.19, "Vzz_axis": "towards a neighbouring F", "isotope": "209Bi", "quadrupole_coupling_size_MHz": 109, "highest_NQR_line_MHz": 18.2}, "B": {"Vzz_1e21_V_per_m2": -0.088, "asymmetry": 0.96, "isotope": "11B", "quadrupole_coupling_size_MHz": 0.087, "highest_NQR_line_MHz": 0.05}, "F1": {"Vzz_1e21_V_per_m2": 15.2, "asymmetry": 0.02}, "F2": {"Vzz_1e21_V_per_m2": 15.2, "asymmetry": 0.06}, "F3": {"Vzz_1e21_V_per_m2": 17.6, "asymmetry": 0.02}, "F4": {"Vzz_1e21_V_per_m2": 15.4, "asymmetry": 0.03}, "F5": {"Vzz_1e21_V_per_m2": 15.3, "asymmetry": 0.01}, "F6": {"Vzz_1e21_V_per_m2": 17.9, "asymmetry": 0.03}, "F7": {"Vzz_1e21_V_per_m2": 18.2, "asymmetry": 0.04}, "F8": {"Vzz_1e21_V_per_m2": 21.0, "asymmetry": 0.01}, "F9": {"Vzz_1e21_V_per_m2": 18.0, "asymmetry": 0.08}, "F10": {"Vzz_1e21_V_per_m2": 17.2, "asymmetry": 0.02}}}, "structure": {"cell": {"a": 8.761, "b": 10.22, "c": 8.697, "beta": 89.36}, "sites": [["Sr", "4e", 0.1883, 0.0293, 0.2542], ["Bi", "4e", 0.3209, 0.056, 0.7407], ["B", "4e", 0.0615, 0.747, 0.4991], ["F", "4e", -0.0045, 0.1664, 0.1171], ["F", "4e", 0.062, 0.1922, 0.4258], ["F", "4e", 0.0933, 0.0523, 0.7128], ["F", "4e", 0.1427, 0.6695, 0.6021], ["F", "4e", 0.1582, 0.6571, 0.938], ["F", "4e", 0.2868, 0.0672, 0.9698], ["F", "4e", 0.3206, 0.2476, 0.2333], ["F", "4e", 0.3347, 0.636, 0.2492], ["F", "4e", 0.3448, 0.0605, 0.5102], ["F", "4e", 0.4516, 0.5657, 0.7299]], "relaxed_in": "r²SCAN", "starting_structure": "a guess, made by putting other elements into another crystal's structure, and relaxing or resizing it with learned potentials"}, "ground_state": {"method": "r²SCAN", "program": "dft", "energy_above_hull_meV_per_atom": 0, "magnetic_order": "none"}, "notes_on_the_results": {"notes": ["By Löwdin's projections, Bi's p orbital along the axis of Vzz holds 0.44 electrons, and the two across it 0.45 each on average. These counts move charge from anions to cations, so they compare only between sites with like neighbours, and to about 0.03 electron. In our tests an imbalance of under 0.2 electron followed the gradient poorly.", "Where the asymmetry is near 1, Vzz's sign and axis say little."]}, "run_times": {"this_property": ["r²SCAN single point with electric field gradients (52 atoms, 54 k-points, 800 eV cutoff): 66 s on 16 vCPUs (AMD EPYC).", "r²SCAN single point (52 atoms, 54 k-points): 40 s on 16 vCPUs (AMD EPYC).", "Together these used 28 vCPU-minutes."]}}